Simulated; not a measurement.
{"formula": "CsSb(PO4)2", "space_group": "P-3", "property": "point defect", "of": {"defect": "Sb vacancy"}, "method": {"name": "r²SCAN supercell at one k-point, searched from several starting structures in PBEsol, corrected for its size, and set against HSE06's band edges", "program": "VASP 6.6.1, with our DFT code for the band edges and the permittivity, and pydefect 0.10.1 for the correction"}, "notes": ["Charges from +1 to −5 were calculated, in a supercell of 48 atoms whose images lie 9.7 Å apart. There, at one mean-value k-point, away from Γ, VASP relaxed eight defect structures with PBEsol, and then, with r²SCAN, the best at each charge that the defect held. A relaxation stops, often at its first step in the second functional, once it is predicted to gain under 4 meV more in the first or 8 meV in the second, and that gain is counted. One that runs out of steps may have up to 50 meV left. The size correction (after Kumagai and Oba) uses a static permittivity of 6.0 to 6.7 by axis.", "The remaining notes are on the crystal's structure and ground state.", "The gap in r²SCAN is typically 20 to 30% too narrow, by our tests."], "caution": "Some of these results are doubtful; see the notes after them.", "values": {"stable_charges": null, "transition_levels": null, "formation_energy_with_fermi_level_at_valence_band_top_eV": null, "formation_energy_with_fermi_level_in_mid_gap_eV": null}, "structure": {"cell": {"a": 4.851, "c": 9.269}, "sites": [["Cs", "1a", 0, 0, 0], ["Sb", "1b", 0, 0, 0.5], ["P", "2d", "1/3", "2/3", 0.3123], ["O", "2d", "1/3", "2/3", 0.1528], ["O", "6g", 0.0551, 0.3498, 0.3745]], "relaxed_in": "r²SCAN", "starting_structure": "a measured one from the Crystallography Open Database"}, "ground_state": {"method": "r²SCAN", "program": "our DFT code", "energy_above_hull_meV_per_atom": 0, "magnetic_order": "none"}, "notes_on_the_results": {"notes": ["The band edges are HSE06's, by our DFT code, 5.2 eV apart. Aligned by the mean electrostatic potential, HSE06's valence-band top lies 0.84 eV below r²SCAN's, and its conduction-band bottom 0.40 eV above r²SCAN's, whose gap is 4.00 eV with the supercell's settings. These values leave out spin–orbit coupling, which hardly changes the ground state's gap. Unless it is said below, a deep level stays put while those edges move, so its depth changes by that edge's shift.", "The defect's levels aren't settled, since at a charge of −3 and −5 the whole cell rearranged. Started from the same rearrangement, the perfect supercell gains nothing that matters in PBEsol, so the rearrangement is the defect's own, and reaches too far for this cell.", "These further numbers aren't settled. States at a charge of −3 and −5 aren't counted, since the whole cell rearranged. If they are counted, then by r²SCAN's own states, at −3 and −5, (−3/−5) lies 1.50 eV below the conduction-band bottom. The formation energy in mid-gap is then 9.84 eV, under the conditions of growth that favour the defect most."], "on_the_method": {"known_error": "This sort of defect wasn't checked systematically, but donors' levels deeper than 0.1 eV were 0.4 eV from measured ones on average, and anion vacancies' 0.6 eV; formation energies were 0.5 eV off for Schottky and Frenkel pairs, nearly all in halides, and a like calculation of neutral oxygen vacancies was 0.8 eV off."}}, "run_times": {"this_property": ["Our DFT code, r²SCAN single point (12 atoms, 75 k-points): 6 s on 4 vCPUs (AMD EPYC).", "Our DFT code, HSE06 single point with band energies (12 atoms, 32 k-points, bands at 1 k-point): 22 s on 16 vCPUs (AMD EPYC).", "Our DFT code, r²SCAN single point with band energies (12 atoms, 144 k-points, bands at 4 k-points): 9 s on 4 vCPUs (AMD EPYC).", "Our DFT code, r²SCAN DFPT Γ-point phonons, permittivity and Born charges with their ground state (12 atoms, 75 k-points, further k-points of its own for the field's response): 21 s on 16 vCPUs (AMD EPYC).", "pydefect, finite-size charge corrections, 12 runs: 2 to 3 s each on 4 vCPUs (AMD EPYC), summing to 26 s.", "Its runs, timed or not, include those on the perfect crystal, and any on an element, but not those behind its hull of competing phases."]}}